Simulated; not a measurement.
{"reaction": "NI → N + I", "what": "Loss of I from nitrogen monoiodide as a radical, in the gas", "about": "Each species is calculated as one uncharged molecule in vacuum, in its lowest form found, whatever its form in a real solid, liquid or vapour. Molecules are chosen to fill series, and some have never been made.", "series": ["Loss of I from MI as a radical, in the gas", "Loss of X from NX as a radical, in the gas", "Loss of I from NIₙ as a radical, in the gas"], "method": {"program": "The DFT code, in Gaussian basis sets, with all electrons and scalar relativity (X2C).", "structures": "Shapes, conformers and spins were searched with the learned potential OrbMol-v2. The lowest few of each spin were then relaxed in PBE0-D3(BJ), which also gave the harmonic vibrations. That used x2c-TZVPPall on C and H, and the energies' basis on other atoms.", "energies": "Single points on those structures, each with a search for lower electronic states, in x2c-TZVPPall (quadruple zeta from K on) with added diffuse functions, and with no counterpoise correction. Open shells are unrestricted, and so is a singlet where that lowers it. Each species has the spin that is lowest in ωB97M-V, which is the main method. ωB97M(2) is a double hybrid.", "CCSD(T)": "On restricted Hartree–Fock orbitals, in x2c-TZVPPall, plus MP2's change on going to x2c-QZVPPall with added diffuse functions. Hf to Hg instead have cc-pwCVTZ-PP and cc-pwCVQZ-PP, with core potentials. The valence is correlated, with any shells just under it, and the rest is frozen. It isn't extrapolated to a complete basis.", "thermal_terms": "An ideal gas at 1 bar, of rigid rotors with PBE0-D3(BJ)'s unscaled harmonic vibrations. The entropy of modes under about 100 cm⁻¹ is damped by Grimme's formula. Only one conformer counts, so entropies and free energies of floppy molecules are rough. All the methods share these terms, and the spin–orbit shift.", "charges_and_bond_orders": "Intrinsic charges and spin populations come from the DFT code's own form of intrinsic atomic orbitals, and bond orders are Wiberg–Mayer indices in similar orbitals.", "spin_orbit_coupling": "Its shift is that of self-consistent two-component PBE0, in a triple-zeta basis with spin–orbit core potentials on heavy atoms. A light degenerate radical has its first-order lowering instead, and a free F, Cl or Br atom has its hydride's shift plus that lowering (an atom's from the DFT code's built-in PBE atom)."}, "check_against_measurements": "This reaction counts as unchecked, as the check had too few cases like it. On 36 measured main-group bond enthalpies (nearly all to H, halogens or alkyls, and none of them to Ga or In), ωB97M-V is off by a mean of 10 kJ/mol (3.1%), and passes the marks that were set beforehand.", "check_of_the_search": "Of 139 random reactions that were searched again, with 2.5 times the effort and other random starts, 0 of 263 species and 2 of 32 saddles came out over 4 kJ/mol lower. The largest fall in a barrier was 41 kJ/mol (13%). The reaction enthalpies moved by a mean of 0.1 kJ/mol (0.04%). That leaves out 1 whose repeat hadn't ended.", "products_less_reactants": {"enthalpy_at_298_K_kJ_per_mol": {"ωB97M-V": 152.1, "PBE0-D3(BJ)": 179.1, "r²SCAN-D4": 183.7, "ωB97M(2)": 148.5, "CCSD(T)": 148.1}, "agreement": "The 5 values agree on its sign. They span 36 kJ/mol, or 23% of ωB97M-V's.", "its_parts_kJ_per_mol": {"ωB97M-V electronic energy": 183.1, "spin–orbit shift": -30.3, "PBE0-D3(BJ) zero-point energy": -3.8, "heating to 298 K": 3.1}, "PBE0-D3(BJ)_entropy_at_298_K_J_per_mol_K": 91, "ωB97M-V_Gibbs_energy_at_1_bar_kJ_per_mol": {"298 K": 125, "500 K": 106, "700 K": 87}, "D3(BJ)_dispersion's_part_of_PBE0's_value_kJ_per_mol": 2.2}, "the_broken_bond_in_PBE0-D3(BJ)": {"ligand": "I", "distances_Å": {"N–I": 1.953}, "bond_order": 1.49, "relaxed_force_constant_N_per_m": 305, "ligand's_intrinsic_charge_e": 0.39, "ligand's_Bader_charge_e": 0.42, "electronic_energy_to_part_the_unrelaxed_fragments_kJ_per_mol": 210, "their_relaxation_afterwards_kJ_per_mol": {"the rest": 0, "the ligand": 0}}, "ceilings_on_the_rate": {"method": "A rough ceiling, as no path was searched: the equilibrium constant, times the rate at which the two products would rejoin if every collision of hard spheres 5 Å across did so, and at most kT/h. A barrier to rejoining, a change of spin or the need to line up makes the real rate lower, perhaps by powers of ten. It's the forward rate alone, in the high-pressure limit, so a small molecule at a reactor's pressure can be far slower, and a surface far faster. The rates aren't checked against measurements, and an error of 10 kJ/mol changes one 8-fold at 300 °C. The methods share their entropies, whose error can be tenfold too, and isn't in the spread.", "200 °C": {"log10_of_the_rate_per_s": {"ωB97M-V": -1.9, "PBE0-D3(BJ)": -4.9, "r²SCAN-D4": -5.4, "ωB97M(2)": -1.6, "CCSD(T)": -1.5}, "spread_across_methods_in_powers_of_ten": 3.9, "in_ωB97M-V": {"set_by": "the products' parting", "ΔH_kJ_per_mol": 153, "log10_of_the_prefactor_of_exp(−ΔH/RT)_per_s": 15.0}}, "300 °C": {"log10_of_the_rate_per_s": {"ωB97M-V": 1.0, "PBE0-D3(BJ)": -1.5, "r²SCAN-D4": -1.9, "ωB97M(2)": 1.3, "CCSD(T)": 1.3}, "spread_across_methods_in_powers_of_ten": 3.2, "in_ωB97M-V": {"set_by": "the products' parting", "ΔH_kJ_per_mol": 154, "log10_of_the_prefactor_of_exp(−ΔH/RT)_per_s": 15.0}}, "400 °C": {"log10_of_the_rate_per_s": {"ωB97M-V": 3.0, "PBE0-D3(BJ)": 0.9, "r²SCAN-D4": 0.6, "ωB97M(2)": 3.3, "CCSD(T)": 3.3}, "spread_across_methods_in_powers_of_ten": 2.8, "in_ωB97M-V": {"set_by": "the products' parting", "ΔH_kJ_per_mol": 154, "log10_of_the_prefactor_of_exp(−ΔH/RT)_per_s": 15.0}}}, "species": [{"species": "NI", "name": "nitrogen monoiodide", "formula": "IN", "spin": "triplet", "⟨S²⟩_in_ωB97M-V": 2.021, "spins_tried": ["singlet", "triplet"], "starts_relaxed": {"by the learned potential": 18, "by DFT, until clearly higher": 2}, "in_PBE0-D3(BJ)": {"bonds_to_the_centre": [{"ligand": "I", "count": 1, "distances_Å": {"N–I": 1.953}, "bond_order": 1.49, "relaxed_force_constant_N_per_m": 305, "ligand's_intrinsic_charge_e": 0.39}], "centre's_charge_e": {"intrinsic": -0.39, "Bader": -0.42}, "centre's_intrinsic_spin_population": 1.78, "dipole_moment_D": 1.69, "highest_filled_level_eV": -7.65, "orbital_gap_eV": 4.77, "zero_point_energy_kJ_per_mol": 3.8, "entropy_at_298_K_J_per_mol_K": 243, "strongest_harmonic_infrared_bands_[cm⁻¹,km/mol]": [[641, 26]], "atoms_Å": "N 0.000 0.000 0.000; I -1.816 -0.395 0.601"}}, {"species": "N", "name": "nitrogen atom", "formula": "N", "spin": "quartet", "⟨S²⟩_in_ωB97M-V": 3.753, "spins_tried": ["doublet", "quartet"], "in_PBE0-D3(BJ)": {"centre's_intrinsic_spin_population": 3.0, "dipole_moment_D": 0.0, "highest_filled_level_eV": -10.2, "orbital_gap_eV": 7.87, "zero_point_energy_kJ_per_mol": 0.0, "entropy_at_298_K_J_per_mol_K": 153, "atoms_Å": "N 0.000 0.000 0.000"}}, {"species": "I", "name": "iodine atom", "formula": "I", "smiles": "[I]", "spin": "doublet", "⟨S²⟩_in_ωB97M-V": 0.753}], "run_times": ["search over shapes, conformers and spins, with the learned potential OrbMol-v2 (2 atoms): 10 s on 4 vCPUs (AMD EPYC).", "PBE0-D3(BJ) relaxations and vibrations, in the DFT code, 3 runs (1 to 2 atoms): 6 to 31 s each on 4 vCPUs (AMD EPYC).", "single points in four functionals, with PBE0's charges and bond orders, in the DFT code, 3 runs (1 to 2 atoms): 7 to 18 s each on 4 vCPUs (AMD EPYC).", "PBE0 single points without and with spin–orbit coupling, in the DFT code, 3 runs (1 to 2 atoms): 4 to 9 s each on 4 vCPUs (AMD EPYC).", "CCSD(T) in a triple-zeta basis, and MP2 in a quadruple-zeta one, in the DFT code, 3 runs (1 to 2 atoms): 5 to 13 s each on 4 vCPUs (AMD EPYC).", "PBE0-D3(BJ) single points of the two unrelaxed fragments, in the DFT code (1 atoms): 6 s on 4 vCPUs (AMD EPYC)."]}